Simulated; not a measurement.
{"formula": "LaScPt2Cu", "space_group": "I-4m2", "property": "electric field gradients and quadrupole couplings", "method": {"name": "r²SCAN", "program": "dft", "known_error": "These runs use's own PAW data, which differ from the ground state's."}, "notes": ["The gradients are for atoms at rest. Vzz is the tensor's principal value of largest size. A coupling is the size of eQVzz/h, for the isotope's tabulated quadrupole moment Q (Stone, IAEA, INDC(NDS)-0833, 2021).", "Spin–orbit coupling is left out, which can move the gradients at and beside Pt. In our tests it moved some heavy elements' by next to nothing, and Bi's in Bi₂Se₃ by over half.", "We haven't compared a gradient at Pt with measurement, so the known error doesn't cover it."], "caution": "Some of these results are doubtful; see the notes after them.", "structure": {"cell": {"a": 3.994, "c": 12.709}, "sites": [["La", "2a", 0, 0, 0], ["Sc", "2c", 0, 0.5, 0.25], ["Pt", "4e", 0, 0, 0.391], ["Cu", "2d", 0, 0.5, 0.75]], "relaxed_in": "r²SCAN", "starting_structure": "a calculated one from the Alexandria database"}, "values": {"sites": {"La": {"Vzz_1e21_V_per_m2": 8.83, "asymmetry": 0.0, "isotope": "139La", "quadrupole_coupling_size_MHz": 44.0, "highest_NQR_line_MHz": 9.43}, "Sc": {"Vzz_1e21_V_per_m2": 0.78, "asymmetry": 0.0, "isotope": "45Sc", "quadrupole_coupling_size_MHz": 4.13, "highest_NQR_line_MHz": 0.884}, "Pt": {"Vzz_1e21_V_per_m2": 29.5, "asymmetry": 0.89, "Vzz_axis": "at right angles to c"}, "Cu": {"Vzz_1e21_V_per_m2": -3.41, "asymmetry": 0.0, "isotope": "63Cu", "quadrupole_coupling_size_MHz": 18.1, "highest_NQR_line_MHz": 9.06}}}, "ground_state": {"method": "r²SCAN", "program": "dft", "energy_above_hull_meV_per_atom": 64, "magnetic_order": "none"}, "notes_on_the_results": {"notes": ["By Löwdin's projections in the DFT code, Pt's d orbitals hold 9.07 electrons, and dxy + dx²−y² − (dxz + dyz)/2 − dz² is +0.03, with z along the axis of Vzz. These counts move charge from anions to cations, so they compare only between sites with like neighbours, and to about 0.03 electron. A positive imbalance makes Vzz more positive, but uneven p orbitals, which aren't counted, often outweigh it.", "The gradient at Pt is what is left of large parts that cancel.", "At La, Sc and Cu, a coarser mesh of k-points may change the gradient by up to a quarter, or by 0.04 × 10²¹ V/m² where it is small.", "Where the asymmetry is near 1, Vzz's sign and axis say little."]}, "run_times": {"this_property": ["r²SCAN single point with electric field gradients (5 atoms, 3,969 k-points): 64 s on 4 vCPUs (Intel Xeon).", "r²SCAN single point with electric field gradients on a coarser k-mesh as a check (5 atoms, 1,944 k-points): 17 s on 4 vCPUs (Intel Xeon).", "r²SCAN single point (5 atoms, 864 k-points): 31 s on 4 vCPUs (AMD EPYC).", "Together these used 7.5 vCPU-minutes."]}}